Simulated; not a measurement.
{"formula": "LaZn2Al2", "space_group": "I4/mmm", "property": "Bader charges", "method": {"name": "r²SCAN, with Bader's analysis of the density", "program": "our DFT code", "known_error": "In our tests on over 100 crystals, our DFT code's and VASP's mean charges of an element differed by 0.01 e in the median, and by about 0.3 e at most, in perchlorates, where our DFT code's match a calculation with all the electrons."}, "notes": ["A Bader charge is not an oxidation state: in a salt it's usually smaller, and in an alloy it also counts how the atoms share the space.", "Our own script averages the atoms' charges, and gives any maximum of the density on a bond between two like atoms of a non-metal or metalloid to those atoms.", "Electrons between the atoms, as in an electride, count as an atom's unless the density has a maximum there.", "The remaining notes are on the crystal's structure and ground state.", "A crystal with this formula and space group has been made, but this one began from another, predicted structure, and needn't have the same arrangement of atoms."], "structure": {"cell": {"a": 4.341, "c": 10.674}, "sites": [["La", "2a", 0, 0, 0], ["Zn", "4d", 0, 0.5, 0.25], ["Al", "4e", 0, 0, 0.3787]], "relaxed_in": "r²SCAN", "starting_structure": "a calculated one from the Alexandria database"}, "values": {"mean_charges_e": {"La": 1.4, "Zn": -0.99, "Al": 0.29}, "mean_basin_volumes_Å3": {"La": 23.4, "Zn": 21.8, "Al": 16.8}}, "ground_state": {"method": "r²SCAN", "program": "our DFT code", "energy_above_hull_meV_per_atom": 53, "magnetic_order": "none"}, "notes_on_the_results": {"notes": ["The remaining notes are on the crystal's structure and ground state.", "The crystal lies 53 meV per atom above another structure of this formula, a measured one (COD 1523892) in space group I4/mmm too but with its atoms arranged differently."]}, "run_times": {"this_property": ["Our DFT code, r²SCAN single point with Bader charges (5 atoms, 864 k-points): 13 s on 4 vCPUs (AMD EPYC)."]}}